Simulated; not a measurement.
{"formula": "La2CuScS5", "space_group": "Cmc2_1", "property": "orbital make-up of the electronic states", "method": {"name": "r²SCAN, with Löwdin's projections of the states", "program": "our DFT code", "known_error": "In our tests on 61 crystals, our DFT code and VASP agreed within 0.05 eV on a centre and 1 point on a share nine times in ten, but another choice of orbitals often changes a share by 10 to 60% of itself, and typically moves a centre by 0.1 eV, or by 0.3 for an early metal's d and 0.7 for a metal's p."}, "notes": ["Our DFT code projects the states on free atoms' orbitals, made orthogonal by Löwdin's method, and our own script averages over energy, so counts and shares are approximate.", "A shell's centre is the mean energy of the middle 80% of its filled states, over all its element's atoms, and its marks are the means around their 10% and 90% points. Its count includes its share of the bonds, so a formally empty shell has one too.", "The shares of the highest filled and the lowest empty state are means over any states that are degenerate with them. Those within 0.3 eV can differ, since a flatter band nearby can outweigh that state.", "The rest of the states lies in shells that aren't named, such as most elements' outer s, or in no orbital, as between the atoms. Most metals' empty p shells aren't projected on, so their neighbours' counts and shares take in part of that weight.", "The d shells of La and Sc are wide enough to take in part of the neighbours' states, so their weight in the filled states can be too high.", "The f shell of La is empty in the free atom, so its count is mixed in from other states, and its weight in the filled states depends much on the projection.", "r²SCAN puts the empty f levels of La too low, so their share of the lowest empty states can be too high.", "The remaining notes are on the crystal's structure and ground state.", "r²SCAN puts Cu's and Ag's filled d levels too high, so such a compound's gap is typically 0.6 to 1.1 eV too narrow, and can close."], "caution": "The crystal's structure or ground state is in some doubt; see the notes after the results.", "structure": {"cell": {"a": 3.921, "b": 16.68, "c": 11.655}, "sites": [["La", "4a", 0, 0.1113, 0], ["La", "4a", 0, 0.126, 0.3768], ["Cu", "4a", 0, 0.4381, 0.2381], ["Sc", "4a", 0, 0.1936, 0.6765], ["S", "4a", 0, 0.0477, 0.6367], ["S", "4a", 0, 0.2897, 0.0259], ["S", "4a", 0, 0.3086, 0.3278], ["S", "4a", 0, 0.3511, 0.6846], ["S", "4a", 0, 0.4984, 0.9104]], "relaxed_in": "r²SCAN", "starting_structure": "a calculated one from the Alexandria database"}, "values": {"filled_shells": {"La 5d": {"electrons_per_atom": 1.7, "centre_eV": null, "lower_mark_eV": null, "upper_mark_eV": -1.7}, "La 4f": {"electrons_per_atom": 0.2, "centre_eV": -2.46, "lower_mark_eV": -4.0, "upper_mark_eV": -0.8}, "Cu 3d": {"electrons_per_atom": 9.7, "centre_eV": -2.03, "lower_mark_eV": -3.8, "upper_mark_eV": -0.7}, "Sc 3d": {"electrons_per_atom": 1.7, "centre_eV": null, "lower_mark_eV": null, "upper_mark_eV": -1.1}, "S 3p": {"electrons_per_atom": 4.7, "centre_eV": -3.29, "lower_mark_eV": -4.8, "upper_mark_eV": -1.4}}, "shares_within_0.3_eV_of_the_valence_band_top_percent": {"S 3p": 45, "Cu 3d": 40, "Sc 3d": 7, "La 5d": 5, "La 4f": 2, "the rest": 3}, "shares_within_0.3_eV_of_the_conduction_band_bottom_percent": {"La 5d": 32, "Sc 3d": 28, "S 3p": 17, "La 4f": 9, "Cu 3d": 8, "the rest": 6}, "shares_of_the_highest_filled_state_percent": {"S 3p": 50, "Cu 3d": 40, "Sc 3d": 6, "La 5d": 1, "La 4f": 1, "the rest": 2}, "shares_of_the_lowest_empty_state_percent": {"S 3p": 30, "La 5d": 23, "Sc 3d": 18, "Cu 3d": 17, "La 4f": 7, "the rest": 5}}, "ground_state": {"method": "r²SCAN", "program": "our DFT code", "energy_above_hull_meV_per_atom": 16, "magnetic_order": "none"}, "notes_on_the_results": {"notes": ["Part of La 5d lies far down, among the s bands, which pull its lower mark down to −12.4 eV, and can pull its centre too, which comes out at −4.39 eV, so neither is given as a value.", "Part of Sc 3d lies far down, among the s bands, which pull its lower mark down to −9.4 eV, and can pull its centre too, which comes out at −3.40 eV, so neither is given as a value.", "Energies are from the valence-band top, and states are counted down to −12 eV, or −17 for La 5d, Sc 3d and S 3p. A shell may have gaps between its marks, so its centre is a mean and needn't be a level. Weight in a distant band can pull a mark far out, and the centre too.", "The remaining notes are on the crystal's structure and ground state.", "The crystal lies 16 meV per atom above another structure of this formula, one built by analogy with a form of La₂BiCuS₅, in space group Pnma."]}, "run_times": {"this_property": ["Our DFT code, r²SCAN single point with density of states (18 atoms, 192 k-points, 1,125-point k-mesh for the density of states): 2.1 min on 16 vCPUs (AMD EPYC)."]}}